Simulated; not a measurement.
{"formula": "Ni2AuSe3", "space_group": "P-3m1", "property": "band gap", "method": {"name": "HSE06, without phonons or spin–orbit coupling, but for the values that name the coupling", "program": "dft", "known_error": "In our tests HSE06 closed several narrow gaps, of up to 0.3 eV, and an optical one of 0.75 eV. A zero can also be false where the real crystal has a lower symmetry."}, "notes": ["The calculation keeps the crystal's symmetry, so it could miss a gap that needs orbitals or charges to order, or atoms to pair."], "structure": {"cell": {"a": 7.025, "c": 5.034}, "sites": [["Ni", "1a", 0, 0, 0], ["Ni", "3e", 0.5, 0, 0], ["Au", "2d", "1/3", "2/3", 0.3402], ["Se", "6i", 0.1745, 0.8255, 0.7657]], "relaxed_in": "r²SCAN", "starting_structure": "a calculated one from the Alexandria database"}, "values": {"band_gap_eV": 0.0, "band_gap_with_spin_orbit_eV": 0.0}, "ground_state": {"method": "r²SCAN", "program": "dft", "energy_above_hull_meV_per_atom": 59, "band_gap_eV": 0.0, "band_gap_with_spin_orbit_eV": 0.0, "magnetic_order": "none"}, "notes_on_the_results": {"notes": ["When HSE06 is made self-consistent with spin–orbit coupling, there is still no gap."]}, "run_times": {"this_property": ["HSE06 single point with band energies (12 atoms, 72 k-points, bands at 8 k-points): 47 s on 16 vCPUs (AMD EPYC).", "HSE06 single point (12 atoms, 72 k-points): 28 s on 16 vCPUs (AMD EPYC).", "r²SCAN+SOC single point with band energies (12 atoms, 175 k-points, with a search for the band edges over many further k-points): 16 s on 16 vCPUs (AMD EPYC).", "HSE06+SOC single point with band energies (12 atoms, 72 k-points, bands at 2 k-points): 3.1 min on 32 vCPUs (AMD EPYC).", "Together these used 2.1 vCPU-hours."]}}